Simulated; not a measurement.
{"formula": "Sr2GaGeN", "space_group": "P2_1/m", "property": "point defect", "of": {"defect": "O on N's site"}, "method": {"name": "r²SCAN supercell at one k-point, searched from several starting structures in PBEsol, relaxed in VASP, given its energies by single points in our DFT code, corrected for its size, and set against HSE06's band edges", "program": "VASP 6.6.1 for the supercells' structures, with our DFT code for their energies, our DFT code for the band edges and the permittivity, and pydefect 0.10.1 for the correction", "known_error": "Twenty donors' levels were 0.15 eV from measured ones on average, but the seven deeper than 0.1 eV were 0.4 off and the worst 1.4; formation energies were 0.5 eV off for Schottky and Frenkel pairs, nearly all in halides, and a like calculation of neutral oxygen vacancies was 0.8 eV off. All those tests but the oxygen vacancies' had VASP's energies for the supercells, and not our DFT code's. The cells weren't relaxed again in our DFT code, which would usually change the energies only slightly."}, "notes": ["Charges from +1 to −1 were calculated, in a supercell of 50 atoms whose images lie 10.1 Å apart. There, at one mean-value k-point, away from Γ, VASP relaxed nine defect structures with PBEsol, and then, with r²SCAN, the best at each charge that the defect held. A relaxation stops, often at its first step in the second functional, once it is predicted to gain under 4 meV more in the first or 8 meV in the second, and that gain is counted. One that runs out of steps may have up to 50 meV left. The size correction (after Kumagai and Oba) uses a static permittivity of 15 to 29 by axis.", "N₂ and O₂ are taken as no richer than at 1000 K and 1 bar, and all else is at 0 K.", "Only the nearest neighbours are listed, so longer bonds may be left out."], "caution": "Some of these results are doubtful; see the notes after them.", "values": {"host_band_gap_eV": 0.5, "stable_charges": [1, 0], "further_charges_may_be_stable": true, "transition_levels": [{"charges": "+1/0", "above_valence_band_eV": 0.47, "below_conduction_band_eV": 0.02, "kind": "shallow donor"}], "formation_energy_with_fermi_level_at_valence_band_top_eV": {"+1": 0.5, "0": 0.98}, "formation_energy_with_fermi_level_in_mid_gap_eV": 0.75, "growth_for_these_energies": {"favours_the_defect": "most", "chemical_potentials_from_elements_at_0_K_eV": {"O": -4.84, "N": -1.03}, "in_equilibrium_with": ["solid SrO from the Materials Project", "solid SrGaGe from the Materials Project"]}}, "structure": {"cell": {"a": 6.915, "b": 4.065, "c": 8.772, "beta": 108.63}, "sites": [["Sr", "2e", 0.1871, 0.25, 0.3776], ["Sr", "2e", 0.2016, 0.25, 0.9661], ["Ga", "2e", 0.5351, 0.25, 0.7533], ["Ge", "2e", 0.6747, 0.25, 0.2987], ["N", "2e", 0.8224, 0.25, 0.8293]], "relaxed_in": "r²SCAN", "starting_structure": "a calculated one from the Materials Project"}, "ground_state": {"method": "r²SCAN", "program": "our DFT code", "energy_above_hull_meV_per_atom": 0, "magnetic_order": "none"}, "notes_on_the_results": {"notes": ["Aligned by the mean electrostatic potential, HSE06's valence-band top lies 0.20 eV below r²SCAN's, and its conduction-band bottom 0.10 eV above r²SCAN's, whose gap is 0.20 eV with the supercell's settings. Unless it is said below, a deep level stays put while those edges move, so its depth changes by that edge's shift.", "The formation energies and levels are from single points in our DFT code with r²SCAN, at the same k-point, on the structures that VASP relaxed: the perfect cell's and the defect's at a charge of +1. The elements' energies are our DFT code's too, as the chemical potentials are. The structures, the spins, the orbitals that decide which states count and the band masses are VASP's. So are r²SCAN's own gap and band edges above.", "The level (+1/0) is shallow: no deeper state of its electron was found by a search that began in PBEsol, and a hydrogen-like model with a calculated band mass of 0.74 free-electron masses binds it by roughly 0.024 eV.", "At a charge of +1, it has 1 Ga at 1.93 Å and 5 Sr at 2.53 to 2.82 Å, where N had 1 Ga at 1.88 Å and 5 Sr at 2.51 to 2.75 Å.", "At a charge of −1 the extra electrons spread widely from each of the search's usual starting structures that settled in PBEsol, whose conduction band lies too low. So three distorted starting structures were relaxed again at a k-point where that band lies 0.33 eV higher. None gave a settled structure with those electrons localised in the gap. A DX centre isn't ruled out.", "The remaining notes are on the crystal's structure and ground state.", "In r²SCAN, a gap as narrow as this crystal's is often half the real one, or less."]}, "run_times": {"this_property": ["Our DFT code, r²SCAN single point, 3 runs: from 8 s (10 atoms, 36 k-points) to 39 s (50 atoms, 1 k-point) on 4 vCPUs, summing to 80 s.", "Our DFT code, HSE06 single point with band energies (10 atoms, 72 k-points, bands at 3 k-points): 1.8 min on 16 vCPUs (AMD EPYC).", "Our DFT code, r²SCAN single point with band energies (10 atoms, 96 k-points, bands at 4 k-points): 13 s on 4 vCPUs (AMD EPYC).", "Our DFT code, r²SCAN DFPT Γ-point phonons, permittivity and Born charges with their ground state (10 atoms, 96 k-points, 672-point k-mesh for the density and further k-points of its own for the field's response): 3.1 min on 16 vCPUs (AMD EPYC).", "pydefect, finite-size charge corrections, 8 runs: 2 to 3 s each on 4 vCPUs, summing to 17 s.", "Its runs, timed or not, include those on the perfect crystal, and any on an element, but not those behind its hull of competing phases."]}}